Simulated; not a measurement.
{"step": "CHC* → C2* + H*", "face": "NiSi(111)", "about": "Part of a network of reactions for the thermal atomic layer deposition of NiSi on itself. The slab was cut from the crystal at rev-vdW-DF2's lattice (a = 5.156, b = 3.364, c = 5.600 Å), and is 8.2 Å thick, with its lowest 57% of atoms held and Ni and Si outermost. In rev-vdW-DF2 it had the lowest surface energy, by only 1 to 3%, of 39 endings of 9 low-index faces that aren't polar, each in its smallest cell, at chemical potentials midway between those of the film's equilibria with its two neighbouring solids. In rev-vdW-DF2's tests of this slab with Cl, CO and an adatom, a finer k-mesh than the energies' moved an energy of adsorption by up to 0.01 eV (0.8%), a wider cell (where the site was the same) by 0.009 eV (0.7%), and more held layers by 0.03 eV (2.3%), where the percentages are of those energies' mean size.", "method": "Plane-wave PAW DFT in our DFT code. rev-vdW-DF2 made the structures and vibrations, from starts that learned potentials proposed, and r²SCAN+rVV10, optB88-vdW and RPBE are single points on those structures. optB88-vdW is close kin to rev-vdW-DF2, so their agreement shows little, and RPBE has no dispersion, so it binds large fragments too weakly. A star marks what is adsorbed. Each fragment is alone in its cell on a clean face, where a film that grows is crowded and rough. Energies are electronic, with no zero-point energy unless they say so. The slab is Ni42Si48, with its lowest 51 atoms held, in a cell of 1.16 nm² by 22.5 Å, with a dipole correction. Its k-mesh is 2×2 shifted for structures and 3×3 shifted for energies, which are extrapolated from a Gaussian smearing of 0.2 eV. Each energy had a search for lower electronic states. rev-vdW-DF2's also tested for a magnet, and the other methods have spin only where it found one. Wavenumbers are with the slab held still, so by the reduced mass the stretch of a bond to one of its atoms is too low, by up to about half where that atom is much the lighter. Reactants and products are each at their lowest found, and apart, from runs that aren't among those timed here. Atoms count as bonded within 1.22 times the sum of their covalent radii plus 0.1 Å, and hollows of different stacking aren't told apart.", "search": "The learned potential PET-MAD began 18 scans and 40 guesses with the bonds half made, and refined the lowest, which it also tried at 24 other places. Another learned potential climbed from 32 copies of the lowest tops. DFT tried 3 of the lowest paths, and a lower one may exist. Moves between sites and conformers are taken to be faster than the step. One calculator jumped between all these structures, which is the likely cause of any warning on its trajectory's energy.", "known_errors": ["Against 15 barriers of small molecules on Ru, Rh, Ir and NiAl, derived from measurements (three are those of functionals that match molecular beams, one of them RPBE), the mean absolute error was 0.41 eV (46% of the mean size) in rev-vdW-DF2, 0.50 (55%) in r²SCAN+rVV10, 0.35 (39%) in optB88-vdW and 0.16 (18%) in RPBE. On average rev-vdW-DF2 put the 7 from the gas 0.56 eV (77%) too low, the 5 splittings on the surface 0.29 eV (31%) too low and the 3 recombinations 0.28 eV (22%) too high. In rev-vdW-DF2, 29 differences between them of over 0.2 eV (0.87 on average) were 58% off, and 86% had the right sign. So rev-vdW-DF2 missed our pass mark (0.2 eV and 25%, with differences under 50% off and 85% right in sign). RPBE met it. Trends between faces are barely tested. No measured case had a halogen, a precursor or a large ligand, or was on Mo or a silicide.", "A random 162 steps were searched again on PET-MAD alone, about three times as hard and from another seed. In rev-vdW-DF2 its top was over 0.1 eV lower (about 14% of a typical barrier) in 24, and that much higher in 11. Only 10 of the lower ones were converged saddles that lead to the products, and those were at most 0.5 eV lower.", "As a test of the program alone, VASP made r²SCAN+rVV10 single points on the same structures for 1099 steps of smaller fragments without spin. Its barriers differed from our DFT code's by a mean 0.004 eV (0.6% of their mean size), and by at most 0.03."], "outcome": "The top is a saddle that was converged on DFT's forces, with a negative curvature along its mode. DFT relaxations from its two sides gave the structures before and after it. Those could stop at 0.05 eV/Å, so either may be a shelf and no true minimum.", "top_above_the_reactants_eV": {"rev-vdW-DF2": 0.98, "r²SCAN+rVV10": 0.91, "optB88-vdW": 1.01, "RPBE": 1.13, "range": "0.22 eV, 22% of their mean size (0.10 eV without RPBE)"}, "reaction_energy_eV": {"rev-vdW-DF2": -0.03, "r²SCAN+rVV10": -0.16, "optB88-vdW": -0.06, "RPBE": 0.04, "range": "0.20 eV, of values near zero (0.13 eV without RPBE)", "signs": "differ, but only by RPBE's"}, "rates": {"about": "By transition-state theory, at kT/h over the highest in free energy of the top and the two sides, with no tunnelling, diffusion or count of equivalent paths. Where two fragments meet, a constant is per site, and is to be multiplied by both coverages. The adsorbate's atoms vibrate harmonically on a rigid slab, with imaginary modes and those under 50 cm⁻¹ raised to that, which understates the entropy of what is loosely bound.", "°C": [200, 300, 400], "forward": {"rev-vdW-DF2_zero_point_change_to_the_top_eV": -0.16, "rev-vdW-DF2_prefactor_over_the_top_at_300_°C_per_s": "1.7e+13", "log10_rate_constant_per_s": {"rev-vdW-DF2": [4.4, 6.0, 7.2], "r²SCAN+rVV10": [5.1, 6.6, 7.7], "optB88-vdW": [4.1, 5.7, 6.9], "RPBE": [2.8, 4.7, 6.0], "range": [2.3, 1.9, 1.7], "range_without_RPBE": [1.0, 0.9, 0.8]}}, "backward": {"rev-vdW-DF2_zero_point_change_to_the_top_eV": -0.07, "rev-vdW-DF2_prefactor_over_the_top_at_300_°C_per_s": "1.7e+13", "log10_rate_constant_per_s": {"rev-vdW-DF2": [3.2, 5.1, 6.3], "r²SCAN+rVV10": [2.5, 4.4, 5.8], "optB88-vdW": [2.5, 4.5, 5.8], "RPBE": [2.3, 4.3, 5.7], "range": [0.9, 0.8, 0.6], "range_without_RPBE": [0.7, 0.7, 0.5]}}}, "in_rev-vdW-DF2": {"apart": {"CHC*": "C to 1 Ni and 2 Si; C to 1 Ni and 1 Si", "C2*": "C to 1 Ni and 2 Si (×2)", "H*": "H to 1 Si"}, "along_the_path": {"before": {"eV_against_the_top_on_the_structures_mesh": -0.89, "parting_C2–H3_Å": 1.1, "bonded": "C to 2 Si; C to 1 Ni and 1 Si"}, "top": {"eV_against_the_top_on_the_structures_mesh": 0.0, "parting_C2–H3_Å": 1.85, "bonded": "C to 2 Si; C to 1 Ni and 1 Si; H to 1 Ni"}, "after": {"eV_against_the_top_on_the_structures_mesh": -0.65, "parting_C2–H3_Å": 3.65, "bonded": "C to 2 Si; C to 1 Ni and 1 Si; H to 1 Si"}}, "at_the_top": {"bonds_to_the_slab_Å": {"C1–Si(s)": [1.9, 1.92], "C2–Si(s)": [1.84], "C2–Ni(s)": [1.99], "H3–Ni(s)": [1.51]}, "own_bonds_Å": {"C1–C2": 1.37}, "bader_charge_e": -2.22, "bader_charges_e": {"C1": -1.28, "C2": -0.86, "H3": -0.09}, "work_function_eV": {"clean": 4.92, "with_it": 4.84}, "d_band_centre_of_the_bonded_atoms_when_clean_eV": -2.02, "largest_move_of_a_slab_atom_Å": 0.97, "wavenumbers_cm-1": "613i 248 348 387 475 575 653 1302 1790", "structure_Å": "C1 0.00 0.00 0.31; C2 -0.81 1.11 0.31; H3 -2.33 0.83 1.33; Si(s) -1.12 -1.46 -0.23; Si(s) 1.86 -0.35 0.11; Si(s) -0.33 2.81 -0.19; Ni(s) -2.70 0.66 -0.13"}}, "notes_on_the_results": {"doubts": ["The top moves an atom of the slab by 0.97 Å, so it doesn't simply lie on the face as that was cut."]}, "run_times": ["a search for a fragment's poses with the learned potential PET-MAD (93 atoms): 134 s on 16 vCPUs (AMD EPYC).", "a search for a step's saddles with the learned potential PET-MAD (93 atoms): 1,001 s on 16 vCPUs (AMD EPYC).", "rev-vdW-DF2 search for a saddle and its ends in our DFT code, with the learned potential PET-MAD choosing the steps (93 atoms): 902 s on 16 vCPUs (AMD EPYC).", "rev-vdW-DF2 relaxation of a slab in our DFT code (90 atoms): 40 s on 16 vCPUs (AMD EPYC).", "rev-vdW-DF2 single point on a slab in our DFT code, with a search for lower electronic states, 3 runs (90 to 93 atoms): 17 to 275 s each on 16 vCPUs (AMD EPYC).", "r²SCAN+rVV10 single point on a slab in our DFT code, with a search for lower electronic states, 2 runs (90 to 93 atoms): 106 to 208 s each on 16 vCPUs (AMD EPYC).", "optB88-vdW single point on a slab in our DFT code, with a search for lower electronic states, 2 runs (90 to 93 atoms): 37 to 61 s each on 16 vCPUs (AMD EPYC).", "RPBE single point on a slab in our DFT code, with a search for lower electronic states, 2 runs (90 to 93 atoms): 27 to 49 s each on 16 vCPUs (AMD EPYC, Intel Xeon).", "searches for saddles and their ends with a learned potential, and not DFT (93 atoms): 6 s on one shared H100.", "rev-vdW-DF2 force constants of an adsorbate by finite differences in our DFT code (93 atoms): 303 s on 16 vCPUs (AMD EPYC)."]}